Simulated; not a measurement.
{"formula": "Zr6SnTe", "space_group": "Pm-3", "property": "Mössbauer parameters", "of": {"nucleus": "119Sn"}, "method": {"name": "r²SCAN", "program": "dft", "known_error": "In our tests its isomer shifts missed 27 measured ones by 0.12 mm/s on average, and its splittings were typically a quarter off, and too large for tin(II)."}, "notes": ["The parameters are for atoms at rest. Velocities are for the γ ray of 23.87 keV.", "The isomer shift is against CaSnO₃ or SnO₂, from the density at the nucleus by a straight line that is fitted to the measured shifts of 27 sites. How well it ranks similar crystals hasn't been tested.", "The values leave out spin–orbit coupling."], "values": {"sites": {"Sn": {"isomer_shift_mm_per_s": 1.47, "quadrupole_splitting_mm_per_s": 0}}}, "structure": {"cell": {"a": 5.616}, "sites": [["Zr", "6f", 0.2468, 0, 0.5], ["Sn", "1a", 0, 0, 0], ["Te", "1b", 0.5, 0.5, 0.5]], "relaxed_in": "r²SCAN", "starting_structure": "a calculated one from the Alexandria database"}, "ground_state": {"method": "r²SCAN", "program": "dft", "energy_above_hull_meV_per_atom": 92, "magnetic_order": "none"}, "notes_on_the_results": {"notes": ["By Löwdin's projections, Sn's valence shell holds 1.29 s and 3.20 p electrons. These counts move charge from anions to cations, so they compare only between sites with like neighbours, and to about 0.03 electron. In a few test crystals an s electron was worth about +3.6 mm/s of shift, and a p electron −0.4."]}, "run_times": {"this_property": ["r²SCAN single point with electric field gradients (8 atoms, 2,662 k-points): 17 s on 16 vCPUs (Intel Xeon).", "r²SCAN single point with electric field gradients (8 atoms, 1,024 k-points): 14 s on 4 vCPUs (AMD EPYC).", "r²SCAN single point (8 atoms, 500 k-points): 14 s on 4 vCPUs (AMD EPYC).", "Together these used 6.4 vCPU-minutes."]}}